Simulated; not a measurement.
{"formula": "BaSn3As3", "space_group": "R-3", "property": "Mössbauer parameters", "of": {"nucleus": "119Sn"}, "method": {"name": "r²SCAN+rVV10", "program": "dft", "known_error": "In our tests its isomer shifts missed 27 measured ones by 0.12 mm/s on average, and its splittings were typically a quarter off, and too large for tin(II)."}, "notes": ["The parameters are for atoms at rest. Velocities are for the γ ray of 23.87 keV. The splitting has the sign of eQVzz, for the excited level's tabulated quadrupole moment Q of −132 mb (Stone, IAEA, INDC(NDS)-0833, 2021).", "The isomer shift is against CaSnO₃ or SnO₂, from the density at the nucleus by a straight line that is fitted to the measured shifts of 27 sites. How well it ranks similar crystals hasn't been tested.", "Spin–orbit coupling is left out, which can move the gradients at and beside Sn. In our tests it moved some heavy elements' by next to nothing, and Bi's in Bi₂Se₃ by over half.", "Where the asymmetry is near 1, the signs and Vzz's axis say little."], "structure": {"cell": {"a": 6.989, "c": 30.48}, "sites": [["Ba", "6c", 0, 0, 0.1668], ["Sn", "18f", 0.0005, 0.339, 0.3805], ["As", "18f", 0.0005, 0.3261, 0.574]], "relaxed_in": "r²SCAN+rVV10", "starting_structure": "a calculated one from the Alexandria database"}, "values": {"sites": {"Sn": {"isomer_shift_mm_per_s": 2.57, "quadrupole_splitting_mm_per_s": 0.53, "Vzz_1e21_V_per_m2": -5.68, "asymmetry": 0.92, "Vzz_axis": "at 64° to its shortest bond (to As)"}}}, "ground_state": {"method": "r²SCAN+rVV10", "program": "dft", "energy_above_hull_meV_per_atom": 81, "magnetic_order": "none"}, "notes_on_the_results": {"notes": ["By Löwdin's projections, Sn's valence shell holds 1.60 s and 2.18 p electrons, of which the p orbital along the axis of Vzz holds 0.83 electrons, and the two across it 0.67 each on average. These counts move charge from anions to cations, so they compare only between sites with like neighbours, and to about 0.03 electron. In our tests an imbalance of under 0.2 electron followed the gradient poorly. In a few test crystals an s electron was worth about +3.6 mm/s of shift, and a p electron −0.4."]}, "run_times": {"this_property": ["r²SCAN+rVV10 single point with electric field gradients, 2 runs (14 atoms): 13 s (196 k-points) and 32 s (500 k-points) on 16 vCPUs (Intel Xeon).", "r²SCAN+rVV10 single point (14 atoms, 196 k-points): 11 s on 16 vCPUs (AMD EPYC).", "Together these used 15 vCPU-minutes."]}}